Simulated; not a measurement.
{"formula": "CdZnTe2", "space_group": "P3m1", "property": "lattice thermal conductivity", "of": {"temperature_K": 600}, "method": {"name": "the phonons' Boltzmann equation with three-phonon, four-phonon and isotope scattering, and wave-like tunnelling between branches, on forces from r²SCAN+rVV10", "program": "The DFT code, phono3py 4.13 and FourPhonon 1.3, with our own scripts for the force constants", "known_error": "In our tests near 300 K, some in PBEsol, crystals that were too anharmonic for this method or had imaginary modes came out at 0.3 to 4 times the measured value."}, "notes": ["Cd and Zn are ordered here on sites with like surroundings, over which a real sample may mix them at random. The conductivity is the ordered model's. Scattering by disorder is left out, so the disordered alloy's may be several times lower, above all where it mixes unlike masses.", "An element's sites are numbered in the order in which the structure lists them.", "Wavevectors q are in the reciprocal axes of the conventional cell.", "The values leave out spin–orbit coupling.", "The remaining notes are on the crystal's structure and ground state.", "The gap in r²SCAN+rVV10 is typically 20 to 30% too narrow, by our tests.", "With spin–orbit coupling a gap in r²SCAN+rVV10 is usually too narrow, so it needn't be nearer the real one than the gap without."], "caution": "Some of these results are doubtful; see the notes after them.", "structure": {"cell": {"a": 4.434, "c": 7.355}, "sites": [["Cd", "1a", 0, 0, 0], ["Zn", "1b", "1/3", "2/3", 0.4924], ["Te", "1a", 0, 0, 0.3819], ["Te", "1b", "1/3", "2/3", 0.8508]], "relaxed_in": "r²SCAN+rVV10", "starting_structure": "a calculated one from the Alexandria database"}, "values": {"conductivity_W_per_m_K": null}, "ground_state": {"method": "r²SCAN+rVV10", "program": "dft", "energy_above_hull_meV_per_atom": 25, "magnetic_order": "none"}, "notes_on_the_results": {"notes": ["The conductivity isn't settled, since in displacements as large as thermal motion's at 600 K the cubic forces are 32.5% of the harmonic ones, and we trust force constants of the lattice at rest only up to 30%. Its phonons' widths are on average 4.7% of their frequencies. The fitted force constants give no imaginary phonon.", "The solution itself came to 1.97 W/(m K), as a mean over directions. That and the figures below may be far off, and count as no values. In our tests, crystals that were too anharmonic mostly came out at 0.4 to 0.9 times their measured conductivities, but CuI at 4 times. The force constants were fitted to the forces in 150 randomly displaced supercells, with Born charges found by perturbation theory with r²SCAN.", "By direction, the solution came to 2.02 W/(m K) in the plane of a and b, and 1.87 along c.", "The heat capacity is 1.31 MJ/(m³ K). In displacements as large as classical thermal motion's, the cubic forces are 33% of the harmonic ones. The strongest bonds set that figure, which says little of a loosely held atom. Over all the modes, most of which carry little heat, the phonons' widths are on average 4.7% of their frequencies, and would be 2.3% without four-phonon scattering. Four-phonon collisions make 37% of the scattering of those that carry the heat.", "Half of the heat is carried by phonons below 31 cm⁻¹, and nine tenths below 79, in a spectrum that reaches 195. Half is carried by free paths of over 21 nm, in modes that hold 1.7% of the heat capacity. Half is carried by phonons that are faster than 1.6 km/s, and half by those that live longer than 13 ps. These medians follow whichever modes still carry the heat, so more scattering can raise them.", "By frequency, in steps of 10 cm⁻¹ from zero, the shares of the heat are 7, 20, 20, 15, 11, 8, 5, 3, 3 and 2%, with 5% above 100. By branch, counted from the lowest at each wavevector, the first 6 carry 21, 28, 19, 10, 18 and 2%, and the other 6 together 2%.", "These are the 8 modes with the largest shares of the heat on this mesh of 3,971 wavevectors, each with its number of equivalent wavevectors, its frequency, speed and lifetime, and their joint share: branch 3 at q = (1/19, 0, 0), ×6, 16 cm⁻¹, 3.4 km/s, 70 ps, 3.9%; branch 1 at q = (1/19, 0, 0), ×6, 8 cm⁻¹, 1.7 km/s, 180 ps, 2.5%; branch 3 at q = (1/19, 0, 1/11), ×6, 21 cm⁻¹, 3.4 km/s, 51 ps, 2.5%; branch 2 at q = (1/19, 0, 1/11), ×6, 12 cm⁻¹, 2.0 km/s, 140 ps, 2.4%; branch 3 at q = (0, 1/19, 1/11), ×6, 21 cm⁻¹, 3.4 km/s, 48 ps, 2.3%; branch 2 at q = (1/19, 0, 0), ×6, 8 cm⁻¹, 1.6 km/s, 140 ps, 1.8%; branch 2 at q = (0, 1/19, 1/11), ×6, 12 cm⁻¹, 1.9 km/s, 86 ps, 1.4%; branch 3 at q = (0, 0, 1/11), ×2, 16 cm⁻¹, 4.0 km/s, 49 ps, 1.2%. The modes nearest Γ also stand for the longer waves that the mesh misses, so their shares, and those of the lowest frequencies, depend on the mesh. The four-phonon rates are sampled at random, so the lifetime and share of a mode that is scattered mostly that way can be far off.", "It would be 76% higher without four-phonon scattering, 1% higher with one isotope of each element, and 2% lower by relaxation times, which treat every collision as resisting the flow. The rise without four-phonon scattering is more than those collisions' share suggests, partly since it rests on modes with little other scattering, which are sampled coarsely. Tunnelling between modes gives 4% of it, or 0.08 W/(m K), which is left out of the shares of the heat above. Our own correction for the longest sound waves, which phono3py's mesh samples poorly, gives 9% of the conductivity. In grains of 100 nm, whose walls scatter every phonon, it is 1.40 W/(m K), or 71% as much. Of the heat in those grains, tunnelling aside, half is carried below 40 cm⁻¹ and nine tenths below 90, and the lowest three branches carry 58%. With the bulk crystal's tunnelling, the conductivity within such a grain is 1.49 W/(m K) along a, 1.49 along b and 1.23 along c. Tunnelling isn't calculated again for the mean values without four-phonon scattering, with one isotope of each element and in grains, but is held at 0.08 W/(m K).", "By the fitted force constants, the lowest optical mode at Γ is 32 cm⁻¹, moving the atoms mostly perpendicular to c, with 55% of its kinetic energy on Te (35% on Te1 and 20% on Te2), 24% on Cd and 21% on Zn; and the lowest mode of the waves that double the cell, at M, is 25 cm⁻¹, moving the atoms mostly perpendicular to c, with 53% of its kinetic energy on Cd and 46% on Te (44% on Te2). Under 40 cm⁻¹ the fit can be off by tens of cm⁻¹, and can hide a weak instability.", "At 600 K its phonons are strongly damped. Heat then also shifts their frequencies, which is left out, and can change the value by a third or more.", "A separate calculation of its harmonic spectrum, by frozen waves, found no imaginary mode at its own wavevectors.", "The remaining notes are on the crystal's structure and ground state.", "Another structure of this formula, one from the Materials Project in space group I-42d, lies 22 meV per atom below the crystal."]}, "run_times": {"this_property": ["Drawing of randomly displaced supercells: 1 s on 4 vCPUs (AMD EPYC).", "r²SCAN+rVV10 single point, 82 runs: from 7 s (32 atoms, 2×2×2 k-mesh) to 33 s (32 atoms, 12 k-points) on 16 vCPUs, summing to 17 min.", "r²SCAN+rVV10 single point, 72 runs: from 10 s (16 atoms, 2×2×2 k-mesh) to 26 s (24 atoms, 8 k-points) on 4 vCPUs (AMD EPYC), summing to 22 min.", "r²SCAN DFPT permittivity and Born charges with their ground state (4 atoms, 240 k-points, 756-point k-mesh for the density and further k-points of its own for the field's response): 84 s on 4 vCPUs (AMD EPYC).", "phono3py and FourPhonon, phonon Boltzmann transport with three-phonon scattering and randomly sampled four-phonon processes, after a fit of force constants to given forces (4 atoms, 3,971 three-phonon q-points): 4.8 min on 16 vCPUs (AMD EPYC).", "Together these used 7.5 vCPU-hours."]}}